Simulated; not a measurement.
{"formula": "Y2(CN2)3", "space_group": "R-3c", "property": "point defect", "of": {"defect": "Mg on Y's site"}, "method": {"name": "DD-RSH-CAM supercell at one k-point, with the atoms held where r²SCAN left them after a search in PBEsol, and corrected for its size", "program": "VASP 6.6.1, with our DFT code for the band gap and the permittivities, and pydefect 0.10.1 for the correction", "known_error": "Four deep acceptors' levels were 0.4 to 1.2 eV deeper than measured."}, "notes": ["Charges from +3 to −1 were calculated, in a supercell of 66 atoms whose images lie 10.6 Å apart. There, at one mean-value k-point, away from Γ, VASP relaxed 13 defect structures with PBEsol, and then, with r²SCAN, the best at each charge that the defect held. A relaxation stops, often at its first step in the second functional, once it is predicted to gain under 4 meV more in the first or 8 meV in the second, and that gain is counted. One that runs out of steps may have up to 50 meV left. The size correction (after Kumagai and Oba) uses a static permittivity of 6.0 to 12.7 by axis.", "Only the nearest neighbours are listed, so longer bonds may be left out.", "The remaining notes are on the crystal's structure and ground state.", "The gap in r²SCAN is typically 20 to 30% too narrow, by our tests."], "values": {"host_band_gap_eV": 6.74, "stable_charges": [0, -1], "further_charges_may_be_stable": true, "transition_levels": [{"charges": "0/-1", "above_valence_band_eV": 1.64, "below_conduction_band_eV": 5.1}]}, "structure": {"cell": {"a": 6.451, "c": 29.738}, "sites": [["Y", "12c", 0, 0, 0.1635], ["C", "18e", 0.2926, 0, 0.25], ["N", "36f", 0.0065, 0.4143, 0.9553]], "relaxed_in": "r²SCAN", "starting_structure": "a calculated one from the Materials Project"}, "ground_state": {"method": "r²SCAN", "program": "our DFT code", "energy_above_hull_meV_per_atom": 7, "magnetic_order": "none"}, "notes_on_the_results": {"notes": ["VASP then ran DD-RSH-CAM on three of the defect's structures and on the perfect cell, with the atoms held. Those are the states that were stable in r²SCAN or might become so, and the hybrid hasn't tested any other charge. The valence-band top is the perfect cell's highest level, moved by r²SCAN's step from its k-point to the true top, and the gap of 6.7 eV is DD-RSH-CAM's by our DFT code. DD-RSH-CAM's share of exact exchange falls from 100% at short range to 28% at long range, which is the inverse of the crystal's electronic permittivity, and is half way between at 0.4 Å.", "As the Fermi level rises through the gap, the defect's charge goes from 0 to −1. (0/−1) lies 1.64 eV above the valence-band top and 5.10 eV below the conduction-band bottom. No positive state was found to be stable in the gap (but no starting structure put a second hole into the first one's distortion).", "Counting from the valence-band top, the study from r²SCAN's energies, in HSE06's gap of 5.2 eV, has (0/−1) at 1.26 eV. That puts (0/−1) 3.96 eV below HSE06's conduction-band bottom. That study's energy at a charge of 0 isn't plain r²SCAN's, whose self-interaction tends to spread a carrier. The trapped hole's energy is taken from its orbital, as calculated in the same structure without that carrier.", "At a charge of −1, it has 6 N at 2.22 to 2.30 Å, where Y had 6 N at 2.34 to 2.39 Å. At a charge of 0, with one unpaired electron and 78% of the atoms' spin on two N, it has 6 N at 2.19 to 2.31 Å, where Y had 6 N at 2.34 to 2.39 Å.", "With self-interaction taken out, the study in r²SCAN traps a hole 1.26 eV from the valence-band top, at a charge of 0. Methods can differ by half an eV or more on such a carrier, even on one structure.", "The remaining notes are on the crystal's structure and ground state.", "The crystal lies 7 meV per atom above another structure of this formula, one built by analogy with a form of Tm₂C₃N₆, in space group C2/m."]}, "run_times": {"this_property": ["Our DFT code, r²SCAN DFPT permittivity and Born charges with their ground state (22 atoms, 36 k-points, further k-points of its own for the field's response): 16 s on 16 vCPUs (AMD EPYC).", "Our DFT code, RPA@r²SCAN dielectric matrix at one q-point with its ground state (22 atoms, 4 k-points, 1,491 empty bands, 150 eV screening cutoff): 36 s on 16 vCPUs (AMD EPYC).", "Our DFT code, DD-RSH-CAM single point (22 atoms, 25 k-points): 44 s on 16 vCPUs (AMD EPYC).", "Our DFT code, DD-RSH-CAM's screened stand-in single point with band energies (22 atoms, 25 k-points, bands at 4 k-points): 71 s on 16 vCPUs (AMD EPYC).", "Our DFT code, r²SCAN single point (22 atoms, 36 k-points): 7 s on 4 vCPUs (AMD EPYC).", "Our DFT code, HSE06 single point with band energies (22 atoms, 25 k-points, bands at 4 k-points): 77 s on 16 vCPUs (AMD EPYC).", "Our DFT code, r²SCAN single point with band energies (22 atoms, 64 k-points, bands at 4 k-points): 10 s on 4 vCPUs (AMD EPYC).", "Our DFT code, r²SCAN DFPT Γ-point phonons, permittivity and Born charges with their ground state (22 atoms, 36 k-points, further k-points of its own for the field's response): 47 s on 16 vCPUs (Intel Xeon).", "pydefect, finite-size charge corrections, 21 runs: 2 to 6 s each on 4 vCPUs, summing to 59 s.", "Its runs, timed or not, include those on the perfect crystal, and the semilocal search for the defect's structures."]}}